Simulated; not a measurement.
{"fragment": "RhCl(PF3)2", "formula": "RhP2ClF6", "face": "Rh(211)", "about": "Part of a network of reactions for the thermal atomic layer deposition of Rh on itself. The slab was cut from the crystal at rev-vdW-DF2's lattice (a = 3.811 Å), and is 8.4 Å thick, with its lowest 50% of atoms held. It has (111) terraces three atoms wide, between (100) steps. In rev-vdW-DF2's tests of this slab with Cl, CO and an adatom, a finer k-mesh than the energies' moved an energy of adsorption by up to 0.02 eV (1.3%), a wider cell (where the site was the same) by 0.006 eV (0.4%), and more held layers by 0.03 eV (1.7%), where the percentages are of those energies' mean size. The clean slab has no moment in rev-vdW-DF2, but r²SCAN+rVV10 has a magnetic state that is 2 meV an atom lower, which isn't used.", "method": "Plane-wave PAW DFT. rev-vdW-DF2 made the structures and vibrations, from starts that learned potentials proposed, and r²SCAN+rVV10, optB88-vdW and RPBE are single points on those structures. optB88-vdW is close kin to rev-vdW-DF2, so their agreement shows little, and RPBE has no dispersion, so it binds large fragments too weakly. A star marks what is adsorbed. Each fragment is alone in its cell on a clean face, where a film that grows is crowded and rough. Energies are electronic, with no zero-point energy unless they say so. The slab is Rh120, with its lowest 60 atoms held, in a cell of 1.78 nm² by 25 Å, with a dipole correction. Its k-mesh is 2×2 shifted for structures and 2×2 shifted for energies, which are extrapolated from a Gaussian smearing of 0.2 eV. Each energy had a search for lower electronic states. rev-vdW-DF2's also tested for a magnet, and the other methods have spin only where it found one. Free molecules and solids were relaxed in rev-vdW-DF2 too, in cells and meshes of their own, and each method has one cutoff for them and the slab. Atoms count as bonded within 1.22 times the sum of their covalent radii plus 0.1 Å, and hollows of different stacking aren't told apart. Wavenumbers are with the slab held still, so by the reduced mass the stretch of a bond to one of its atoms is too low, by up to about half where that atom is much the lighter.", "search": "The learned potential PET-MAD relaxed 112 starts, which were made by bringing the free molecule down onto the face, and as that could put its centre on the slab, 72 more that were docked. It then tried 96 changes to the lowest. Another learned potential relaxed 144 more starts. DFT relaxed 5 of the proposed structures. Its state came from none of those searches' starts, but from a second search or a saddle's descent.", "known_errors": ["Against 9 binding energies of H, O and small molecules on Ru, Rh and Ir, derived from measurements, the mean absolute error was 0.33 eV (29% of the mean size) in rev-vdW-DF2, 0.49 (43%) in r²SCAN+rVV10, 0.33 (29%) in optB88-vdW and 0.29 (25%) in RPBE. In rev-vdW-DF2, all of them were too strong. RPBE's error is mostly that of NH₃ and two alkanes, which it binds too weakly or not at all. In rev-vdW-DF2, 7 differences between them of over 0.2 eV (0.61 on average) were 25% off, and 100% had the right sign. So rev-vdW-DF2 missed our pass mark (0.2 eV and 25%, with differences under 50% off and 85% right in sign). Trends between faces are barely tested. No measured case had a halogen, a precursor or a large ligand, or was on Mo or a compound.", "In all 26 whole reactions that were checked against tabulated enthalpies (of metal halides, carbonyls and RuO₄), all four methods put the way from the gaseous precursor to the film too far uphill, by a mean 1.6 to 1.9 eV a molecule (47% to 57% of the mean size). Their spread doesn't show this error, and how it's shared among the steps is unknown.", "A random 75 early fragments were searched again, about three times as hard and from another seed. In rev-vdW-DF2 that found a state over 0.1 eV lower (3% of a mean formation energy) in 6 of them, by at most 0.8 eV. The larger ones among them had had about 50 to 65 starts on PET-MAD, where later ones have 112."], "first_starts_that_became_something_else_on_PET-MAD": {"Rh(PF3)2* + Cl*": 57, "RhCl(PF3)* + PF3*": 6}, "adsorption_energy_eV": {"reaction": "RhCl(PF3)2(g) → RhCl(PF3)2*", "rev-vdW-DF2": -4.24, "r²SCAN+rVV10": -4.8, "optB88-vdW": -4.23, "RPBE": -2.22, "range": "2.58 eV, 67% of their mean size (0.57 eV without RPBE)", "signs": "agree"}, "formation_energy_eV": {"reaction": "Rh(solid) + HCl(g) + 6 HF(g) + 2 PH3(g) → RhCl(PF3)2* + 6.5 H2(g)", "rev-vdW-DF2": -6.93, "r²SCAN+rVV10": -7.95, "optB88-vdW": -7.24, "RPBE": -4.34, "range": "3.61 eV, 55% of their mean size (1.02 eV without RPBE)", "signs": "agree"}, "desorption": {"about": "Whole, by detailed balance with an ideal gas, assuming that every collision sticks with no barrier, on 15 sites a nm². It may react sooner. The adsorbate's atoms vibrate harmonically on a rigid slab, with imaginary modes and those under 50 cm⁻¹ raised to that, which understates the entropy of what is loosely bound.", "°C": [200, 300, 400], "rev-vdW-DF2_zero_point_change_on_adsorbing_eV": -0.03, "free_energy_of_adsorption_at_10_Pa_eV": {"rev-vdW-DF2": [-2.86, -2.59, -2.31], "r²SCAN+rVV10": [-3.43, -3.15, -2.87], "optB88-vdW": [-2.85, -2.57, -2.3], "RPBE": [-0.84, -0.57, -0.29]}, "log10_rate_constant_per_s": {"rev-vdW-DF2": [-26.8, -19.1, -13.7], "r²SCAN+rVV10": [-32.8, -24.1, -17.9], "optB88-vdW": [-26.7, -19.0, -13.6], "RPBE": [-5.3, -1.4, 1.4], "range": [27.5, 22.7, 19.3], "range_without_RPBE": [6.1, 5.1, 4.3]}}, "in_rev-vdW-DF2": {"bonded": "Rh to 5 Rh; Cl to 3 Rh; P to 1 Rh", "bonds_to_the_slab_Å": {"Rh1–Rh(s)": [2.67, 2.68, 2.72, 2.72, 2.8], "Cl2–Rh(s)": [2.47, 2.51, 2.56], "P4–Rh(s)": [2.43]}, "own_bonds_Å": {"Rh1–P4": 2.27, "F3–P4": 1.61, "P4–F5": 1.61, "P4–F6": 1.59, "Rh1–P8": 2.17, "F7–P8": 1.58, "P8–F9": 1.58, "P8–F10": 1.58}, "bader_charge_e": -0.46, "bader_charges_e": {"Rh1": -0.05, "Cl2": -0.39, "F3": -0.8, "P4": 2.3, "F5": -0.78, "F6": -0.79, "F7": -0.79, "P8": 2.44, "F9": -0.81, "F10": -0.79}, "work_function_eV": {"clean": 5.14, "with_it": 5.47}, "d_band_centre_of_the_bonded_atoms_when_clean_eV": -1.76, "largest_move_of_a_slab_atom_Å": 0.09, "wavenumbers_cm-1": "29 32 37 41 53 73 82 97 103 112 120 154 179 186 191 205 240 266 293 345 350 384 478 490 699 725 792 802 823 831", "poses_and_their_eV_above_it_on_the_structures_mesh": [["Rh to 5 Rh; Cl to 3 Rh; P to 1 Rh", 0.0], ["Rh to 4 Rh; Cl to 2 Rh; P to 1 Rh; F to 1 Rh", 0.16]], "structure_Å": "Rh1 0.00 0.00 0.93; Cl2 2.11 1.89 1.40; F3 -1.62 2.81 2.31; P4 -1.39 1.21 2.25; F5 -0.51 1.26 3.60; F6 -2.69 0.69 3.01; F7 1.76 -1.03 3.42; P8 0.59 -1.45 2.44; F9 1.15 -2.88 2.07; F10 -0.46 -1.91 3.52; Rh(s) -0.17 1.34 -1.39; Rh(s) 0.39 -1.34 -1.40; Rh(s) 2.26 0.40 -0.68; Rh(s) -1.80 -1.76 0.03; Rh(s) -2.42 0.91 0.07; Rh(s) 1.70 3.14 -0.69; Rh(s) 4.18 2.22 0.02"}, "doubts": ["Some of these results are doubtful; see the notes after them."], "notes_on_the_results": {"doubts": ["It is 0.16 eV higher in rev-vdW-DF2 in the lowest pose found with no bond past the usual limit.", "In DFT 3 of its 5 starts didn't stay whole, and the lowest of those became Rh(PF3)* + PF3* + Cl*, so this minimum may be a high and short-lived one, whose energy is no guide to how strongly the face binds it."]}, "run_times": ["a search for a fragment's poses with the learned potential PET-MAD (130 atoms): 2,266 s on 16 vCPUs (AMD EPYC).", "relaxations with a learned potential, and not DFT (130 atoms): 26 s on one shared H100.", "rev-vdW-DF2 relaxation of a slab, 6 runs (120 to 130 atoms): 124 to 1,050 s each on 16 vCPUs (AMD EPYC, Intel Xeon).", "rev-vdW-DF2 single point on a slab, with a search for lower electronic states, 3 runs (120 to 130 atoms): 351 to 1,290 s each on 16 vCPUs (AMD EPYC, Intel Xeon).", "r²SCAN+rVV10 single point on a slab, with a search for lower electronic states, 2 runs (120 to 130 atoms): 295 to 396 s each on 16 vCPUs (AMD EPYC, Intel Xeon).", "optB88-vdW single point on a slab, with a search for lower electronic states, 2 runs (120 to 130 atoms): 85 to 109 s each on 16 vCPUs (AMD EPYC).", "RPBE single point on a slab, with a search for lower electronic states, 2 runs (120 to 130 atoms): 112 to 174 s each on 16 vCPUs (Intel Xeon).", "rev-vdW-DF2 force constants of an adsorbate by finite differences in the DFT code, 2 runs (130 atoms): 1,460 to 1,466 s each on 16 vCPUs (AMD EPYC)."]}